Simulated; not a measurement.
{"material": "amorphous Al₂Ti₂O₇ on Si", "family": "amorphous insulators on silicon, germanium and other cubic channels", "design": {"channel": "Si", "host": "Ti", "guest": "Al", "share": 0.5, "nitrogen": 0}, "what": "one periodic stack of amorphous Al₂Ti₂O₇ and Si(001), with two interfaces", "formula": "Al22Ti22O93Si88", "method": "A stack is periodic, with two abrupt interfaces on Si(001), and has no native oxide, interlayer, hydrogen or fixed charge. The insulator has just enough extra anions to take the electrons of the faces' cut bonds. The insulator was melted and quenched between the faces by the learned potential PET-MAD, with every mass set to 25 u, under restraints that keep the channel whole, its back bonds free of anions, the anions apart and the film unpolarised. Then r²SCAN relaxed it for up to about eight steps at one k-point, with the channel's inner planes held, and lined up the two sides by the potentials at their atoms. The insulator's edges are medians over 6 cells of the glass alone, which PET-MAD quenched and r²SCAN relaxed. They are from PBE0 with 1/ε∞ of exact exchange, in one snapshot of PET-MAD's zero-point and 300 K vibrations. The channel's edges are HSE06's at r²SCAN's lattice, with the valence edge raised as spin–orbit coupling raises r²SCAN's. The code is our DFT code, but for the channel's lattice and spin–orbit shift and the glass's ε∞, which are VASP's.", "check_against_measurements": {"summary": "This method failed its check, against internal photoemission from one group on 12 channels and photoemission from seven groups on silicon. Between channels, a change in the insulator's conduction edge over the channel's valence edge was 0.68 eV off (root mean square), where 0.5 was allowed and predicting no change gives 0.70. A change of insulator was 0.69 eV off for electrons, against 0.64, and 0.87 for holes, against 0.92. Without silica, both were about twice as far off as predicting no change. Against internal photoemission, the conduction edges of insulators other than silica lay 0.5 eV too low on silicon, on average, and 0.5 eV too high on germanium. Barriers for holes were 0.7 eV too high on average, and Al₂O₃'s and HfO₂'s on silicon 0.9 to 2.3 eV too high. Nine of the alloy channels weren't compared, SiGe among them. The channel's gap, which the barrier for electrons subtracts, is unchecked, as are the density, the permittivity and the bonds.", "properties": {}}, "caveats": ["The potential feels no long-range field, and it sets where the ions near the interface end up, and so the interface's dipole. Melting eight pairs again in r²SCAN moved their mean barriers by up to 0.7 eV, and the standard errors leave that out.", "A stack has a gap if r²SCAN gives it over 0.3 eV at its one k-point. The others are averaged in, and the mean is unsound if they are the majority.", "By our own rule, a cell is partly crystallised if its cations' strongest Bragg peak is over half a perfect crystal's. Glassy ones have 0.15 to 0.4 of it, and some lie between.", "The hybrid's gaps of these glasses can miss those of real films by about 2 eV either way. Silica's is 9.9 eV against a measured 8.9 (Afanas'ev and Stesmans, 2000)."], "against_photoemission": "This very pair wasn't compared. In the check's Al₂O₃ on Si, the insulator's conduction edge over the channel's valence edge is 1.37 eV below the median of 4 series of measurements (whose values span 0.6 eV), and the barrier for holes is 1.87 eV above the median of 6 series of measurements (whose values span 1.0 eV). In the check's Al₂Hf₂O₇ on Si, the insulator's conduction edge over the channel's valence edge is 0.76 eV below one group's measured value, and the barrier for holes is 1.77 eV above one group's measured value. In the check's AlLaO₃ on Si, the insulator's conduction edge over the channel's valence edge is within 0.1 eV of one group's measured value, and the barrier for holes is 0.36 eV above what follows from that group's gap of the insulator. In the check's TiO₂ on Si, the barrier for holes is 1.13 eV above one group's measured value. This design may miss by another amount.", "this_stack": {"electron_barrier_ev": null, "hole_barrier_ev": null, "r2scan_gap_at_one_k_point_ev": 0.165}, "mean_of_all_stacks": {"electron_barrier_ev": null, "hole_barrier_ev": null, "percent_with_a_gap": 10.0}, "partly_crystallised": false, "strongest_bragg_peak_of_the_cations": 0.183, "mean_atom_of_the_channel_faces": {"bonds_to_insulator_anions": 2.0, "bonds_to_insulator_cations": 0.0, "bonds_along_the_face": 0.0, "share_with_under_four_bonds": 0.0}, "largest_force_left_ev_angstrom": 0.089, "quench_ps": 14.1, "structure_from_learned_potential": {"lattice_angstrom": [[10.88, 0.0, 0.0], [0.0, 10.88, 0.0], [0.0, 0.0, 30.998]], "sites_fractional": [["Si", 0.9696, 0.9759, 0.4365], ["Si", 0.2785, 0.2655, 0.4436], ["Si", 1.0, 0.5238, 0.4381], ["Si", 0.2293, 0.7071, 0.4442], ["Si", 0.5172, 0.0199, 0.4384], ["Si", 0.7336, 0.2177, 0.4336], ["Si", 0.4984, 0.4621, 0.4423], ["Si", 0.772, 0.7634, 0.4357], ["Si", 0.1221, 0.3714, 0.4013], ["Si", 0.3746, 0.1264, 0.3953], ["Si", 0.1315, 0.8686, 0.4007], ["Si", 0.3793, 0.6114, 0.3997], ["Si", 0.6309, 0.3686, 0.3932], ["Si", 0.8733, 0.1143, 0.3896], ["Si", 0.6207, 0.8706, 0.3961], ["Si", 0.8796, 0.6319, 0.3891], ["Si", 0.0024, 0.2506, 0.3524], ["Si", 0.2484, 0.998, 0.3535], ["Si", 0.0082, 0.7575, 0.35], ["Si", 0.2479, 0.4944, 0.3536], ["Si", 0.499, 0.2486, 0.3503], ["Si", 0.7424, 0.9924, 0.3492], ["Si", 0.4954, 0.7443, 0.3533], ["Si", 0.7509, 0.5006, 0.3504], ["Si", 0.125, 0.125, 0.3071], ["Si", 0.375, 0.375, 0.3071], ["Si", 0.125, 0.625, 0.3071], ["Si", 0.375, 0.875, 0.3071], ["Si", 0.625, 0.125, 0.3071], ["Si", 0.875, 0.375, 0.3071], ["Si", 0.625, 0.625, 0.3071], ["Si", 0.875, 0.875, 0.3071], ["Si", 0.0, 0.0, 0.2632], ["Si", 0.25, 0.25, 0.2632], ["Si", 0.0, 0.5, 0.2632], ["Si", 0.25, 0.75, 0.2632], ["Si", 0.5, 0.0, 0.2632], ["Si", 0.75, 0.25, 0.2632], ["Si", 0.5, 0.5, 0.2632], ["Si", 0.75, 0.75, 0.2632], ["Si", 0.125, 0.375, 0.2194], ["Si", 0.375, 0.125, 0.2194], ["Si", 0.125, 0.875, 0.2194], ["Si", 0.375, 0.625, 0.2194], ["Si", 0.625, 0.375, 0.2194], ["Si", 0.875, 0.125, 0.2194], ["Si", 0.625, 0.875, 0.2194], ["Si", 0.875, 0.625, 0.2194], ["Si", 0.0, 0.25, 0.1755], ["Si", 0.25, 0.0, 0.1755], ["Si", 0.0, 0.75, 0.1755], ["Si", 0.25, 0.5, 0.1755], ["Si", 0.5, 0.25, 0.1755], ["Si", 0.75, 0.0, 0.1755], ["Si", 0.5, 0.75, 0.1755], ["Si", 0.75, 0.5, 0.1755], ["Si", 0.125, 0.125, 0.1316], ["Si", 0.375, 0.375, 0.1316], ["Si", 0.125, 0.625, 0.1316], ["Si", 0.375, 0.875, 0.1316], ["Si", 0.625, 0.125, 0.1316], ["Si", 0.875, 0.375, 0.1316], ["Si", 0.625, 0.625, 0.1316], ["Si", 0.875, 0.875, 0.1316], ["Si", 0.9904, 0.0079, 0.0874], ["Si", 0.2499, 0.2533, 0.0873], ["Si", 0.9966, 0.4991, 0.0854], ["Si", 0.2505, 0.7518, 0.0885], ["Si", 0.4978, 0.0006, 0.0894], ["Si", 0.7554, 0.2538, 0.0855], ["Si", 0.4934, 0.5081, 0.0862], ["Si", 0.7509, 0.7517, 0.0871], ["Si", 0.129, 0.3785, 0.0409], ["Si", 0.3743, 0.1223, 0.0457], ["Si", 0.1193, 0.878, 0.0496], ["Si", 0.3735, 0.6411, 0.0392], ["Si", 0.6276, 0.3872, 0.0453], ["Si", 0.8822, 0.1354, 0.0365], ["Si", 0.6297, 0.8878, 0.0457], ["Si", 0.8696, 0.6258, 0.0408], ["Si", 0.0471, 0.2284, 0.9917], ["Si", 0.2326, 0.0038, 0.0048], ["Si", 0.0153, 0.7449, 0.0036], ["Si", 0.2218, 0.5367, 0.9985], ["Si", 0.5176, 0.2411, 0.0078], ["Si", 0.7225, 0.0341, 0.9984], ["Si", 0.5229, 0.7583, 0.9984], ["Si", 0.7149, 0.5322, 0.9959], ["O", 0.7422, 0.0999, 0.8251], ["O", 0.1329, 0.0242, 0.5597], ["O", 0.1884, 0.7363, 0.5683], ["O", 0.9298, 0.8377, 0.5609], ["Al", 0.0878, 0.5358, 0.6302], ["O", 0.7959, 0.3827, 0.652], ["Ti", 0.0869, 0.8644, 0.5752], ["O", 0.7415, 0.4926, 0.9464], ["O", 0.2776, 0.6141, 0.8687], ["O", 0.1142, 0.6412, 0.9834], ["Al", 0.378, 0.6214, 0.7632], ["O", 0.5524, 0.6989, 0.8605], ["O", 0.8614, 0.8714, 0.7872], ["O", 0.2388, 0.0975, 0.6613], ["Al", 0.7158, 0.7695, 0.6535], ["Ti", 0.496, 0.854, 0.8308], ["Ti", 0.6223, 0.3471, 0.6584], ["O", 0.6374, 0.8779, 0.5484], ["Ti", 0.7807, 0.541, 0.609], ["O", 0.7264, 0.7073, 0.5975], ["O", 0.744, 0.969, 0.9527], ["O", 0.6221, 0.1442, 0.9903], ["Al", 0.3912, 0.1369, 0.7857], ["O", 0.538, 0.7544, 0.6379], ["O", 0.5994, 0.8655, 0.788], ["Al", 0.1583, 0.172, 0.5341], ["O", 0.0184, 0.981, 0.7118], ["Al", 0.2354, 0.7763, 0.8512], ["O", 0.5239, 0.4887, 0.8903], ["O", 0.8982, 0.4897, 0.4743], ["O", 0.2219, 0.2201, 0.5851], ["O", 0.4116, 0.1008, 0.7323], ["Al", 0.5204, 0.1395, 0.6205], ["O", 0.9422, 0.5464, 0.6044], ["O", 0.9615, 0.8206, 0.9623], ["O", 0.5123, 0.2415, 0.7956], ["O", 0.4735, 0.6373, 0.5552], ["O", 0.9682, 0.0804, 0.7927], ["O", 0.5704, 0.2288, 0.8825], ["O", 0.0536, 0.4362, 0.6747], ["O", 0.9929, 0.0578, 0.4802], ["Al", 0.7554, 0.5357, 0.494], ["Ti", 0.5901, 0.109, 0.8455], ["O", 0.2334, 0.1425, 0.794], ["O", 0.1209, 0.7574, 0.8948], ["Ti", 0.4266, 0.2408, 0.9157], ["O", 0.8154, 0.0677, 0.5538], ["O", 0.4501, 0.2818, 0.6348], ["O", 0.635, 0.8542, 0.7007], ["O", 0.7181, 0.6036, 0.6713], ["Al", 0.9403, 0.3182, 0.6714], ["O", 0.9307, 0.3704, 0.8201], ["Al", 0.6683, 0.0154, 0.6773], ["O", 0.908, 0.247, 0.7245], ["O", 0.5112, 0.1057, 0.5678], ["O", 0.9146, 0.913, 0.8709], ["O", 0.5154, 0.8318, 0.9495], ["Ti", 0.5494, 0.4859, 0.5525], ["Ti", 0.1465, 0.5798, 0.9101], ["O", 0.7395, 0.6925, 0.7518], ["O", 0.2383, 0.1998, 0.4879], ["O", 0.7649, 0.0215, 0.7253], ["O", 0.7546, 0.7405, 0.9097], ["Ti", 0.09, 0.5773, 0.7188], ["Ti", 0.9472, 0.7818, 0.9058], ["Al", 0.5022, 0.974, 0.5382], ["Al", 0.4881, 0.778, 0.6901], ["Al", 0.0026, 0.7855, 0.7923], ["O", 0.5636, 0.3951, 0.711], ["O", 0.4481, 0.0264, 0.8214], ["O", 0.8698, 0.8704, 0.451], ["Al", 0.7267, 0.8602, 0.7519], ["O", 0.3866, 0.3679, 0.4551], ["O", 0.9883, 0.6507, 0.8233], ["O", 0.4178, 0.8558, 0.5642], ["O", 0.7276, 0.685, 0.4768], ["O", 0.2503, 0.5002, 0.9484], ["Al", 0.3317, 0.7345, 0.5425], ["O", 0.3005, 0.738, 0.4882], ["O", 0.6135, 0.643, 0.9862], ["O", 0.35, 0.8503, 0.7017], ["O", 0.1303, 0.8727, 0.817], ["O", 0.0921, 0.1451, 0.8687], ["O", 0.965, 0.6023, 0.9083], ["Al", 0.5527, 0.3774, 0.7709], ["Al", 0.8585, 0.9929, 0.8262], ["Al", 0.9152, 0.0817, 0.7366], ["O", 0.498, 0.6475, 0.7244], ["O", 0.9507, 0.5003, 0.7448], ["O", 0.0379, 0.2849, 0.9441], ["Ti", 0.6666, 0.5753, 0.7264], ["O", 0.7981, 0.2559, 0.4792], ["Ti", 0.3584, 0.0125, 0.6901], ["O", 0.0929, 0.4415, 0.8777], ["O", 0.227, 0.4751, 0.6101], ["O", 0.5993, 0.9442, 0.8744], ["O", 0.016, 0.2475, 0.536], ["Ti", 0.1197, 0.0981, 0.6229], ["O", 0.3501, 0.8651, 0.8761], ["O", 0.5006, 0.0147, 0.6567], ["O", 0.4598, 0.502, 0.7936], ["O", 0.4655, 0.9779, 0.4843], ["O", 0.4116, 0.0817, 0.9261], ["O", 0.5879, 0.4813, 0.4867], ["O", 0.6002, 0.456, 0.6106], ["Ti", 0.0207, 0.8321, 0.6856], ["O", 0.9998, 0.1946, 0.6406], ["Ti", 0.9423, 0.5183, 0.8534], ["O", 0.2392, 0.5654, 0.7423], ["Ti", 0.1192, 0.0605, 0.8217], ["O", 0.7085, 0.4357, 0.7689], ["Al", 0.662, 0.8708, 0.92], ["O", 0.045, 0.7377, 0.7397], ["O", 0.1033, 0.6652, 0.6656], ["O", 0.4497, 0.3127, 0.9687], ["Ti", 0.4415, 0.5751, 0.8525], ["Ti", 0.8972, 0.1609, 0.5136], ["O", 0.7715, 0.5267, 0.8581], ["O", 0.7339, 0.9367, 0.6309], ["O", 0.6252, 0.1222, 0.4476], ["O", 0.871, 0.7939, 0.6743], ["Al", 0.3849, 0.9254, 0.9269], ["Al", 0.1266, 0.2846, 0.8962], ["O", 0.6558, 0.1765, 0.6536], ["Ti", 0.7854, 0.9172, 0.5743], ["O", 0.1119, 0.6155, 0.455], ["Al", 0.5563, 0.7637, 0.5823], ["O", 0.3643, 0.7349, 0.8054], ["O", 0.1414, 0.1115, 0.9863], ["O", 0.7334, 0.5026, 0.5492], ["O", 0.2816, 0.9084, 0.9689], ["O", 0.4186, 0.3864, 0.5522], ["Ti", 0.6784, 0.581, 0.8995], ["O", 0.2871, 0.2899, 0.8922], ["Ti", 0.8724, 0.3765, 0.7677], ["Ti", 0.3242, 0.3475, 0.599], ["O", 0.0803, 0.9191, 0.6315]]}, "structure_after_r2scan": {"lattice_angstrom": [[10.88, 0.0, 0.0], [0.0, 10.88, 0.0], [0.0, 0.0, 30.998]], "sites_fractional": [["Si", 0.9689, 0.9754, 0.4362], ["Si", 0.2768, 0.2666, 0.4426], ["Si", 0.0009, 0.5248, 0.4375], ["Si", 0.2276, 0.7082, 0.443], ["Si", 0.5171, 0.0192, 0.4376], ["Si", 0.7314, 0.2162, 0.4338], ["Si", 0.4945, 0.4623, 0.4405], ["Si", 0.7724, 0.7641, 0.4357], ["Si", 0.1215, 0.3718, 0.4012], ["Si", 0.3744, 0.1268, 0.3955], ["Si", 0.1312, 0.8696, 0.4008], ["Si", 0.378, 0.6132, 0.3991], ["Si", 0.6312, 0.3685, 0.3933], ["Si", 0.8732, 0.1151, 0.3901], ["Si", 0.6209, 0.8703, 0.3964], ["Si", 0.8794, 0.6326, 0.3893], ["Si", 0.0023, 0.2507, 0.3522], ["Si", 0.2486, 0.9983, 0.3531], ["Si", 0.0079, 0.7577, 0.3499], ["Si", 0.2476, 0.4939, 0.3533], ["Si", 0.4989, 0.2484, 0.3501], ["Si", 0.7427, 0.9924, 0.3494], ["Si", 0.4961, 0.7448, 0.3528], ["Si", 0.7512, 0.501, 0.3503], ["Si", 0.125, 0.125, 0.3071], ["Si", 0.375, 0.375, 0.3071], ["Si", 0.125, 0.625, 0.3071], ["Si", 0.375, 0.875, 0.3071], ["Si", 0.625, 0.125, 0.3071], ["Si", 0.875, 0.375, 0.3071], ["Si", 0.625, 0.625, 0.3071], ["Si", 0.875, 0.875, 0.3071], ["Si", 0.0, 0.0, 0.2632], ["Si", 0.25, 0.25, 0.2632], ["Si", 0.0, 0.5, 0.2632], ["Si", 0.25, 0.75, 0.2632], ["Si", 0.5, 0.0, 0.2632], ["Si", 0.75, 0.25, 0.2632], ["Si", 0.5, 0.5, 0.2632], ["Si", 0.75, 0.75, 0.2632], ["Si", 0.125, 0.375, 0.2194], ["Si", 0.375, 0.125, 0.2194], ["Si", 0.125, 0.875, 0.2194], ["Si", 0.375, 0.625, 0.2194], ["Si", 0.625, 0.375, 0.2194], ["Si", 0.875, 0.125, 0.2194], ["Si", 0.625, 0.875, 0.2194], ["Si", 0.875, 0.625, 0.2194], ["Si", 0.0, 0.25, 0.1755], ["Si", 0.25, 0.0, 0.1755], ["Si", 0.0, 0.75, 0.1755], ["Si", 0.25, 0.5, 0.1755], ["Si", 0.5, 0.25, 0.1755], ["Si", 0.75, 0.0, 0.1755], ["Si", 0.5, 0.75, 0.1755], ["Si", 0.75, 0.5, 0.1755], ["Si", 0.125, 0.125, 0.1316], ["Si", 0.375, 0.375, 0.1316], ["Si", 0.125, 0.625, 0.1316], ["Si", 0.375, 0.875, 0.1316], ["Si", 0.625, 0.125, 0.1316], ["Si", 0.875, 0.375, 0.1316], ["Si", 0.625, 0.625, 0.1316], ["Si", 0.875, 0.875, 0.1316], ["Si", 0.9911, 0.0075, 0.0875], ["Si", 0.2502, 0.2521, 0.0874], ["Si", 0.9972, 0.4979, 0.0856], ["Si", 0.2506, 0.7508, 0.0885], ["Si", 0.4982, 0.9997, 0.0896], ["Si", 0.7561, 0.2522, 0.0855], ["Si", 0.4944, 0.507, 0.0865], ["Si", 0.7505, 0.7507, 0.0876], ["Si", 0.1281, 0.3754, 0.0407], ["Si", 0.3733, 0.1196, 0.0459], ["Si", 0.1187, 0.8763, 0.0497], ["Si", 0.3731, 0.638, 0.0392], ["Si", 0.6255, 0.383, 0.0453], ["Si", 0.8821, 0.1332, 0.036], ["Si", 0.6292, 0.885, 0.0459], ["Si", 0.8687, 0.6245, 0.0413], ["Si", 0.0474, 0.2249, 0.9919], ["Si", 0.2331, 0.0008, 0.0051], ["Si", 0.015, 0.7417, 0.0044], ["Si", 0.2205, 0.5338, 0.9993], ["Si", 0.5169, 0.2351, 0.0077], ["Si", 0.7223, 0.0296, 0.999], ["Si", 0.5238, 0.7535, 0.9994], ["Si", 0.715, 0.5283, 0.9979], ["O", 0.7428, 0.0882, 0.8247], ["O", 0.1297, 0.0172, 0.5587], ["O", 0.1882, 0.7304, 0.5683], ["O", 0.9275, 0.8297, 0.56], ["Al", 0.0866, 0.527, 0.6291], ["O", 0.7961, 0.3745, 0.6537], ["Ti", 0.0849, 0.8571, 0.5738], ["O", 0.7429, 0.4858, 0.9481], ["O", 0.2806, 0.6051, 0.8669], ["O", 0.1137, 0.638, 0.9854], ["Al", 0.381, 0.617, 0.7625], ["O", 0.5526, 0.6909, 0.8603], ["O", 0.8637, 0.8632, 0.7859], ["O", 0.2398, 0.0904, 0.6597], ["Al", 0.7159, 0.7635, 0.6517], ["Ti", 0.4993, 0.8447, 0.8306], ["Ti", 0.6243, 0.3413, 0.657], ["O", 0.6359, 0.8716, 0.5475], ["Ti", 0.7775, 0.534, 0.6067], ["O", 0.7259, 0.6995, 0.5962], ["O", 0.744, 0.9632, 0.9532], ["O", 0.6208, 0.1383, 0.9899], ["Al", 0.3967, 0.1293, 0.7846], ["O", 0.5389, 0.7492, 0.6366], ["O", 0.6038, 0.8547, 0.7878], ["Al", 0.153, 0.1648, 0.5321], ["O", 0.0193, 0.9724, 0.7108], ["Al", 0.2382, 0.7685, 0.8503], ["O", 0.5252, 0.4821, 0.8913], ["O", 0.9005, 0.4903, 0.4745], ["O", 0.2197, 0.2111, 0.5834], ["O", 0.4167, 0.0933, 0.7311], ["Al", 0.5197, 0.1337, 0.6193], ["O", 0.9401, 0.5382, 0.604], ["O", 0.9636, 0.8139, 0.9614], ["O", 0.5125, 0.2379, 0.7942], ["O", 0.4713, 0.631, 0.5543], ["O", 0.9706, 0.071, 0.792], ["O", 0.5749, 0.2243, 0.8811], ["O", 0.0544, 0.4284, 0.6739], ["O", 0.9941, 0.0572, 0.4806], ["Al", 0.7559, 0.5355, 0.4923], ["Ti", 0.5927, 0.0982, 0.8467], ["O", 0.2378, 0.1305, 0.7922], ["O", 0.123, 0.7466, 0.8935], ["Ti", 0.43, 0.2338, 0.9145], ["O", 0.8129, 0.0634, 0.5532], ["O", 0.4474, 0.2743, 0.6338], ["O", 0.6364, 0.8477, 0.6995], ["O", 0.7159, 0.5976, 0.6697], ["Al", 0.9416, 0.3103, 0.6711], ["O", 0.9273, 0.3612, 0.8193], ["Al", 0.6699, 0.0091, 0.6758], ["O", 0.9117, 0.2386, 0.7241], ["O", 0.5112, 0.0992, 0.5668], ["O", 0.9156, 0.9029, 0.8702], ["O", 0.5155, 0.825, 0.9498], ["Ti", 0.5479, 0.4798, 0.5492], ["Ti", 0.1486, 0.5705, 0.908], ["O", 0.7434, 0.6852, 0.7498], ["O", 0.2343, 0.2018, 0.4872], ["O", 0.7665, 0.0145, 0.7242], ["O", 0.7556, 0.7322, 0.9106], ["Ti", 0.0929, 0.5705, 0.7178], ["Ti", 0.9485, 0.7724, 0.9058], ["Al", 0.5009, 0.9682, 0.5367], ["Al", 0.4893, 0.7727, 0.6887], ["Al", 0.0032, 0.7758, 0.7915], ["O", 0.5632, 0.39, 0.7095], ["O", 0.4534, 0.0191, 0.8204], ["O", 0.869, 0.8716, 0.4523], ["Al", 0.7285, 0.8527, 0.7507], ["O", 0.3844, 0.3689, 0.4556], ["O", 0.9864, 0.6407, 0.8224], ["O", 0.4167, 0.8507, 0.5636], ["O", 0.7275, 0.6857, 0.4771], ["O", 0.2474, 0.4976, 0.9484], ["Al", 0.3304, 0.7307, 0.5412], ["O", 0.2967, 0.7404, 0.4876], ["O", 0.6144, 0.6387, 0.9858], ["O", 0.3519, 0.8457, 0.7009], ["O", 0.1315, 0.8624, 0.8159], ["O", 0.0964, 0.1373, 0.867], ["O", 0.967, 0.593, 0.9078], ["Al", 0.5539, 0.372, 0.7692], ["Al", 0.861, 0.9833, 0.8256], ["Al", 0.9173, 0.0735, 0.7359], ["O", 0.4995, 0.6433, 0.7234], ["O", 0.9564, 0.4923, 0.745], ["O", 0.0402, 0.2787, 0.9435], ["Ti", 0.6675, 0.5693, 0.7248], ["O", 0.7944, 0.2566, 0.4801], ["Ti", 0.3608, 0.0069, 0.6886], ["O", 0.094, 0.4316, 0.8759], ["O", 0.2265, 0.4657, 0.6095], ["O", 0.601, 0.9335, 0.8748], ["O", 0.0117, 0.2421, 0.5377], ["Ti", 0.1202, 0.0914, 0.6212], ["O", 0.3517, 0.8573, 0.8758], ["O", 0.5021, 0.0075, 0.6553], ["O", 0.4641, 0.4978, 0.7927], ["O", 0.4637, 0.9732, 0.4831], ["O", 0.4182, 0.0736, 0.9227], ["O", 0.5846, 0.4826, 0.4858], ["O", 0.6039, 0.4456, 0.6087], ["Ti", 0.0212, 0.8239, 0.6843], ["O", 0.0003, 0.1863, 0.6402], ["Ti", 0.9415, 0.5092, 0.8533], ["O", 0.2419, 0.5605, 0.7418], ["Ti", 0.1229, 0.0513, 0.8204], ["O", 0.7104, 0.4295, 0.7668], ["Al", 0.6634, 0.863, 0.9212], ["O", 0.0462, 0.7296, 0.7387], ["O", 0.1036, 0.6571, 0.6645], ["O", 0.4503, 0.3038, 0.9675], ["Ti", 0.4452, 0.5659, 0.8523], ["Ti", 0.8946, 0.1591, 0.5128], ["O", 0.7719, 0.5177, 0.8595], ["O", 0.7354, 0.9293, 0.6297], ["O", 0.6253, 0.1197, 0.4493], ["O", 0.8715, 0.7853, 0.6733], ["Al", 0.3866, 0.9182, 0.9267], ["Al", 0.1287, 0.2762, 0.8959], ["O", 0.6556, 0.1699, 0.6523], ["Ti", 0.7845, 0.9128, 0.5723], ["O", 0.1113, 0.6168, 0.4554], ["Al", 0.5546, 0.7577, 0.5808], ["O", 0.3663, 0.7309, 0.8045], ["O", 0.1423, 0.1085, 0.9864], ["O", 0.7323, 0.4976, 0.5474], ["O", 0.2821, 0.9082, 0.9683], ["O", 0.4179, 0.3794, 0.5513], ["Ti", 0.6804, 0.5725, 0.9018], ["O", 0.2892, 0.2834, 0.8915], ["Ti", 0.874, 0.3691, 0.7666], ["Ti", 0.3232, 0.3385, 0.5974], ["O", 0.0782, 0.9125, 0.63]]}, "definitions": "The barrier for holes is the channel's valence edge less the insulator's, and that for electrons is the insulator's conduction edge less the channel's. By our own rule, the glass's valence edge passes over one filled level for every 20 anions, which in oxides usually puts it 0.2 to 0.7 eV under the highest, and with nitrogen can put it further. Its conduction edge passes over up to as many empty levels that are spread over fewer than ten atoms.", "notes_on_the_results": {"why_null": "Most of this design's stacks have no gap, so charge can cross their interfaces and pin the line-up. The mean barriers are left null, as are those of each stack with no gap."}, "run_times": ["r²SCAN and HSE06 on the channel's crystal in our DFT code (8 atoms): 26 s on 16 vCPUs (Intel Xeon).", "melt, quench and vibrations of the glass with PET-MAD, 6 runs (110 atoms): 818 to 1,363 s each on 4 vCPUs (Intel Xeon).", "r²SCAN relaxation of the glass in our DFT code, 6 runs (110 atoms): 114 to 442 s each on 16 vCPUs (AMD EPYC, Intel Xeon).", "levels of the glass in our DFT code, once with HSE06 and twice with dielectric-dependent PBE0, 6 runs (110 atoms): 258 to 387 s each on 16 vCPUs (AMD EPYC, Intel Xeon).", "melt and quench of the insulator on the channel with PET-MAD, 10 runs (225 atoms): 564 to 2,998 s each on 16 vCPUs (AMD EPYC, Intel Xeon).", "r²SCAN relaxation of the stack in our DFT code, 10 runs (225 atoms): 128 to 226 s each on 16 vCPUs (AMD EPYC, Intel Xeon)."]}